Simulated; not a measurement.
{"formula": "BaCu2BS4", "space_group": "I-42m", "property": "magnetic moments under pressure", "method": {"name": "r²SCAN, from cells of slightly less and more volume with the shape and atoms relaxed, at 0 K", "program": "dft", "known_error": "In our tests of r²SCAN on three strongly magnetic metals, the net moment's fall with pressure was within 12% of the measured one in two of them, but three times too small in YFe₂, and in 29 crystals whose d ln m/d ln V was 1 or more, another meta-GGA found no magnetic order in half, and typically differed by a factor of two in the rest."}, "caution": "The crystal's structure or ground state is in some doubt; see the notes after the results.", "values": {"log_moment_slope_with_log_volume": 4.44, "hydrostatic_bulk_modulus_GPa": 72.1}, "structure": {"cell": {"a": 6.15, "c": 7.917}, "sites": [["Ba", "2a", 0, 0, 0], ["Cu", "4d", 0, 0.5, 0.25], ["B", "2b", 0, 0, 0.5], ["S", "8i", 0.1796, 0.1796, 0.3562]], "relaxed_in": "r²SCAN", "starting_structure": "a calculated one from the Alexandria database"}, "ground_state": {"method": "r²SCAN", "program": "dft", "energy_above_hull_meV_per_atom": 85, "magnetic_order": "ferromagnetic", "kind_of_order_is_decided_in_this_method": false}, "notes_on_the_results": {"notes": ["With 2% less and more volume (steps of 0.02 in ln V), and the shape and atoms relaxed, in the same magnetic order, the pressure changes by +1.51 and −1.37 GPa, which is a bulk modulus of 72.1 GPa. Each 1% of volume changes a by 0.20% and c by 0.61%.", "The integral of the spin density's size, which is 0.08 μB per atom, changes by −6.84% when squeezed and by +10.91% when stretched, so d ln m/d ln V is 4.44. The net moment changes by −0.039 and +0.063 μB per formula unit.", "The remaining notes are on the crystal's structure and ground state.", "The magnetic order is undecided, since the lowest states are too close to rank with confidence. DFT often gives a metal weak moments that the real one lacks, so this one's may not be real."]}, "run_times": {"this_property": ["r²SCAN relaxation in a fixed cell, 5 runs (8 atoms, 576 k-points, spin-polarised): from 28 s (2 steps) to 41 s (3 steps) on 16 vCPUs (Intel Xeon), summing to 2.9 min."]}}